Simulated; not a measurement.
{"formula": "La3Al5O12", "space_group": "Ia-3d", "property": "Raman spectrum", "method": {"name": "harmonic modes at Γ, from force constants, Born charges and Raman tensors by perturbation theory in r²SCAN, with Placzek's formula for a powder's areas at 532 nm and 300 K, off resonance", "program": "The DFT code, with our own scripts for the modes, their symmetries and their areas", "known_error": "In our tests on 40 insulators, half of 110 measured Raman lines were met within 1.4%, and nine in ten within 7%; the line of largest area was the one that is measured strongest in 8 of 10 crystals (whose spectra we took from memory), and no efficiency was set against a measured one."}, "notes": ["Strongest means of largest area. Widths aren't calculated, and a narrow line may stand taller.", "Only a few kinds of bond are examined in naming a mode's motion, so it may also stretch others.", "The remaining notes are on the crystal's structure and ground state.", "The gap in r²SCAN is typically 20 to 30% too narrow, by our tests."], "caution": "Some of these results are doubtful; see the notes after them.", "values": {"lines_allowed_by_symmetry": 25, "strongest_line_cm-1": 380, "strongest_line_percent_of_area": 16, "strongest_line_efficiency_1e-9_per_cm_per_sr": 15, "total_efficiency_1e-9_per_cm_per_sr": 99, "lines": [{"frequency_cm-1": 109, "symmetry": "T2g", "area_percent_of_strongest": 2, "kinetic_energy_and_motion": "La 96%"}, {"frequency_cm-1": 124, "symmetry": "Eg", "area_percent_of_strongest": 49, "kinetic_energy_and_motion": "La 74%, O 16%"}, {"frequency_cm-1": 177, "symmetry": "T2g", "area_percent_of_strongest": 2, "kinetic_energy_and_motion": "La 94%"}, {"frequency_cm-1": 226, "symmetry": "T2g", "area_percent_of_strongest": 18, "kinetic_energy_and_motion": "O 60%, Al 38%"}, {"frequency_cm-1": 244, "symmetry": "T2g", "area_percent_of_strongest": 58, "kinetic_energy_and_motion": "O 67%, Al 32%"}, {"frequency_cm-1": 284, "symmetry": "T2g", "area_percent_of_strongest": 20, "kinetic_energy_and_motion": "O 87%"}, {"frequency_cm-1": 287, "symmetry": "Eg", "area_percent_of_strongest": 23, "kinetic_energy_and_motion": "O 88%"}, {"frequency_cm-1": 311, "symmetry": "Eg", "area_percent_of_strongest": 29, "kinetic_energy_and_motion": "O 90%"}, {"frequency_cm-1": 339, "symmetry": "T2g", "area_percent_of_strongest": 48, "kinetic_energy_and_motion": "O 77%, Al 22%"}, {"frequency_cm-1": 341, "symmetry": "A1g", "area_percent_of_strongest": 57, "kinetic_energy_and_motion": "O 100%"}, {"frequency_cm-1": 369, "symmetry": "T2g", "area_percent_of_strongest": 16, "kinetic_energy_and_motion": "O 70%, Al 29%"}, {"frequency_cm-1": 380, "symmetry": "Eg", "area_percent_of_strongest": 100, "kinetic_energy_and_motion": "O 82%"}, {"frequency_cm-1": 413, "symmetry": "T2g", "area_percent_of_strongest": 1, "kinetic_energy_and_motion": "O 74%, Al 26%"}, {"frequency_cm-1": 452, "symmetry": "T2g", "area_percent_of_strongest": "<1", "kinetic_energy_and_motion": "O 95%"}, {"frequency_cm-1": 483, "symmetry": "Eg", "area_percent_of_strongest": "<1", "kinetic_energy_and_motion": "O 80%, Al 19%"}, {"frequency_cm-1": 510, "symmetry": "T2g", "area_percent_of_strongest": 21, "kinetic_energy_and_motion": "O 97%"}, {"frequency_cm-1": 522, "symmetry": "Eg", "area_percent_of_strongest": "<1", "kinetic_energy_and_motion": "O 94%"}, {"frequency_cm-1": 541, "symmetry": "A1g", "area_percent_of_strongest": 77, "kinetic_energy_and_motion": "O 100%"}, {"frequency_cm-1": 575, "symmetry": "T2g", "area_percent_of_strongest": 1, "kinetic_energy_and_motion": "O 83%, Al 17%"}, {"frequency_cm-1": 638, "symmetry": "T2g", "area_percent_of_strongest": 2, "kinetic_energy_and_motion": "O 64%, Al 36%; stretches Al–O"}, {"frequency_cm-1": 663, "symmetry": "T2g", "area_percent_of_strongest": 25, "kinetic_energy_and_motion": "O 54%, Al 46%; stretches Al–O"}, {"frequency_cm-1": 664, "symmetry": "Eg", "area_percent_of_strongest": 12, "kinetic_energy_and_motion": "O 98%; stretches Al–O"}, {"frequency_cm-1": 695, "symmetry": "Eg", "area_percent_of_strongest": 3, "kinetic_energy_and_motion": "O 51%, Al 48%; stretches Al–O"}, {"frequency_cm-1": 728, "symmetry": "A1g", "area_percent_of_strongest": 75, "kinetic_energy_and_motion": "O 100%; stretches Al–O"}, {"frequency_cm-1": 797, "symmetry": "T2g", "area_percent_of_strongest": 5, "kinetic_energy_and_motion": "O 65%, Al 34%; stretches Al–O"}], "optical_modes_by_where_symmetry_allows_them": {"Raman": "3A1g + 8Eg + 14T2g", "infrared": "17T1u", "neither Raman nor infrared": "5A1u + 5A2g + 5A2u + 10Eu + 14T1g + 16T2u"}, "mean_electronic_permittivity": 3.56}, "structure": {"cell": {"a": 12.4}, "sites": [["La", "24c", 0.125, 0, 0.25], ["Al", "16a", 0, 0, 0], ["Al", "24d", 0.375, 0, 0.25], ["O", "96h", 0.0343, 0.0447, 0.6471]], "relaxed_in": "r²SCAN", "starting_structure": "a calculated one from the Materials Project"}, "ground_state": {"method": "r²SCAN", "program": "dft", "energy_above_hull_meV_per_atom": 70, "magnetic_order": "none"}, "notes_on_the_results": {"notes": ["The line at 541 cm⁻¹ is 77% as strong as the strongest, so the calculation's error could make them change places.", "A separate calculation of its harmonic spectrum, by frozen waves, found no imaginary mode at its own wavevectors."]}, "run_times": {"this_property": ["r²SCAN DFPT Γ-point phonons, permittivity and Born charges with their ground state (80 atoms, 3×3×3 k-mesh, further k-points of its own for the field's response): 3.8 min on 16 vCPUs (AMD EPYC).", "r²SCAN DFPT Raman tensors and χ⁽²⁾ with their ground state (80 atoms, 2×2×2 k-mesh, further k-points of its own for the field's response): 2.2 min on 16 vCPUs (AMD EPYC).", "Together these used 97 vCPU-minutes."]}}